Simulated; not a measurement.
{"formula": "MnCr3(PO4)4", "space_group": "Pm", "property": "band gap and magnetic moments under pressure", "method": {"name": "r²SCAN+U (U = 1.7 eV on Mn and 1 eV on Cr), from cells of slightly less and more volume with the shape and atoms relaxed, at 0 K", "program": "dft", "known_error": "In our tests of r²SCAN on nine mostly stiff crystals without moments, the gap's dE/d ln V was on average 1.0 eV from the measured one and its dE/dP 7 meV per GPa, though a soft crystal's error per GPa can be many times that, and those tests say nothing of a magnet's slopes."}, "notes": ["The remaining notes are on the crystal's structure and ground state.", "In our tests on oxides, the gap in r²SCAN with a U missed measured ones by 0.5 eV on average, and was about as often too wide as too narrow.", "r²SCAN+U can choose the wrong magnetic order, or give one to a crystal that really has none."], "caution": "Some of these results are doubtful; see the notes after them.", "structure": {"cell": {"a": 4.717, "b": 5.695, "c": 9.705, "beta": 90.87}, "sites": [["Mn", "1a", 0.0296, 0, 0.001], ["Cr", "1a", 0.4015, 0, 0.507], ["Cr", "1b", 0.5106, 0.5, 0.0499], ["Cr", "1b", 0.9031, 0.5, 0.5462], ["P", "1a", 0.5692, 0, 0.1873], ["P", "1a", 0.8477, 0, 0.688], ["P", "1b", 0.0714, 0.5, 0.8657], ["P", "1b", 0.3364, 0.5, 0.3647], ["O", "1a", 0.1628, 0, 0.6656], ["O", "1a", 0.2474, 0, 0.1614], ["O", "1a", 0.6226, 0, 0.3414], ["O", "1a", 0.7897, 0, 0.8416], ["O", "1b", 0.1325, 0.5, 0.7135], ["O", "1b", 0.2687, 0.5, 0.2126], ["O", "1b", 0.6528, 0.5, 0.3894], ["O", "1b", 0.7576, 0.5, 0.8917], ["O", "2c", 0.2305, 0.2935, 0.9417], ["O", "2c", 0.1855, 0.2912, 0.4426], ["O", "2c", 0.7136, 0.212, 0.1153], ["O", "2c", 0.6912, 0.2087, 0.612]], "relaxed_in": "r²SCAN+U (U = 1.7 eV on Mn and 1 eV on Cr)", "starting_structure": "a calculated one from the Materials Project"}, "values": {"gap_slope_with_pressure_meV_per_GPa": 14.5, "gap_slope_with_log_volume_eV": -1.19, "least_direct_gap_slope_with_log_volume_eV": 0.51, "log_moment_slope_with_log_volume": 0.07, "hydrostatic_bulk_modulus_GPa": 82.1}, "ground_state": {"method": "r²SCAN+U", "program": "dft", "energy_above_hull_meV_per_atom": 28, "band_gap_eV": 1.34, "magnetic_order": "ferrimagnetic", "kind_of_order_is_decided_in_this_method": false}, "notes_on_the_results": {"notes": ["With 2% less and more volume (steps of 0.02 in ln V), and the shape and atoms relaxed, in the same magnetic order, the pressure changes by +1.70 and −1.58 GPa, which is a bulk modulus of 82.1 GPa. Each 1% of volume changes a by 0.32%, b by 0.36% and c by 0.31%, and the angles too.", "The r²SCAN+U gap changes by +24 meV when squeezed and by −24 meV when stretched, so dE/d ln V is −1.19 eV and dE/dP is 14.5 meV per GPa.", "The least direct gap changes by −10 meV when squeezed and by +10 meV when stretched, so its dE/d ln V is 0.51 eV and its dE/dP is −6.2 meV per GPa.", "The integral of the spin density's size, which is 0.56 μB per atom, changes by −0.14% when squeezed and by +0.15% when stretched, so d ln m/d ln V is 0.07. The net moment doesn't change.", "A slope of under 1 eV in the volume is within the method's error, so even its sign is unsure.", "The remaining notes are on the crystal's structure and ground state.", "The magnetic order is undecided, since the lowest states are too close to rank with confidence."]}, "run_times": {"this_property": ["r²SCAN+U relaxation in a fixed cell, 7 runs (24 atoms, 144 k-points, spin-polarised): from 86 s (4 steps) to 2.0 min (6 steps) on 16 vCPUs (AMD EPYC), summing to 12 min.", "r²SCAN+U single point with band energies, 3 runs (24 atoms, 144 k-points, bands at 42 k-points, spin-polarised): 35 to 39 s each on 16 vCPUs (AMD EPYC), summing to 1.9 min.", "Together these used 3.7 vCPU-hours."]}}